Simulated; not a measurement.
{"formula": "LiIrTeO6", "space_group": "P-31c", "property": "relaxed structure and formation energy", "method": {"name": "r²SCAN", "program": "The DFT code, and the DFT code for spin–orbit coupling, in r²SCAN's locally collinear form", "known_error": "On oxides and halides in our tests, it missed measured formation enthalpies by 0.07 eV per atom and volumes by 1% on average. Its competing phases and elements may have used any of our builds. Put on one zero, their energies agreed within 0.13 meV per atom in nine of ten, but about one magnetic run in fifty ended in another state."}, "notes": ["A learned potential took the relaxation's first steps, and DFT finished it. No distortion of lower symmetry was looked for, except any that an order of spins or orbitals brings, so the crystal may be unstable against one.", "The hull is built from a list of measured and predicted phases of these elements, in the same method. Most of those were relaxed by a learned potential and then loosely by DFT, which in a few left the potential's cell as it was.", "In our tests the cohesive energies of 22 transition metals missed by 0.4 eV per atom on average, and a compound carries its elements' errors in proportion.", "The formation energy is relative to bcc Li, fcc Ir, trigonal Te and O₂ molecules.", "Our list of phases has no other structure of this formula, so none was compared.", "Without a U, r²SCAN can turn an insulating oxide or halide with moments into a metal.", "The magnetic orders were compared without spin–orbit coupling, which is strong on Ir, and can change which is lowest.", "r²SCAN can give a metal moments that are too large, or that the real one lacks, and can choose the wrong order."], "caution": "Some of these results are doubtful; see the notes after them.", "values": {"formation_energy_eV_per_atom": -1.123, "energy_above_hull_meV_per_atom": 55, "cohesive_energy_eV_per_atom": 4.24, "band_gap_eV": 0.0, "states_at_fermi_level_per_eV_per_atom": 0.19, "unenhanced_sommerfeld_coefficient_mJ_per_K2_per_mol_of_atoms": 0.45, "density_g_per_cm3": 6.66, "volume_Å3_per_atom": 11.71, "magnetic_order": "antiferromagnetic", "kind_of_order_is_decided_in_this_method": true, "net_moment_μB_per_formula_unit": 0.0, "formation_energy_with_spin_orbit_eV_per_atom": -1.126, "band_gap_with_spin_orbit_eV": 0.0, "states_at_fermi_level_with_spin_orbit_per_eV_per_atom": 0.18, "dimensions_of_bonding": 3, "is_polar": false, "nearest_neighbours_Å": {"Ir–O": 1.96, "Te–O": 1.96, "Li–O": 2.23}, "neighbours": {"Li": "6 O at 2.23 Å [LiO₆ octahedron]", "Ir": "6 O at 1.96 Å [IrO₆ octahedron, angles 81 to 94°]", "Te": "6 O at 1.96 Å [TeO₆ octahedron, angles 81 to 94°]", "O": "1 Te at 1.96 Å, 1 Ir at 1.96 Å (Te–O–Ir 99°) and 1 Li at 2.23 Å"}, "shortest_distances_of_other_pairs_Å": {"Li–Ir": 3.76}, "lowest_mixture_of_other_formulas": [{"formula": "Li2TeO4", "space_group": "P4_122", "share_of_atoms": 0.389, "formation_energy_eV_per_atom": -1.68, "structure_is_from": "the Materials Project"}, {"formula": "IrO2", "space_group": "P4_2/mnm", "share_of_atoms": 0.333, "formation_energy_eV_per_atom": -0.949, "structure_is_from": "the Materials Project"}, {"formula": "TeO3", "space_group": "R-3c", "share_of_atoms": 0.222, "formation_energy_eV_per_atom": -0.932, "structure_is_from": "the Materials Project"}, {"formula": "O2", "space_group": "C2/m", "share_of_atoms": 0.056, "formation_energy_eV_per_atom": -0.028, "structure_is_from": "the Materials Project"}], "energy_above_that_mixture_meV_per_atom": 55}, "structure": {"cell": {"a": 5.154, "c": 9.165}, "sites": [["Li", "2b", 0, 0, 0], ["Ir", "2c", "1/3", "2/3", 0.25], ["Te", "2d", "2/3", "1/3", 0.25], ["O", "12i", -0.0006, 0.3581, 0.1363]], "relaxed_in": "r²SCAN", "before_relaxation": {"source": "a calculated one from the Alexandria database", "space_group": "P-31c", "cell": {"a": 5.226, "c": 9.383}, "sites": [["Li", "2b", 0, 0, 0], ["Ir", "2c", "1/3", "2/3", 0.25], ["Te", "2d", "2/3", "1/3", 0.25], ["O", "12i", 0.0014, 0.3596, 0.137]]}}, "notes_on_the_results": {"notes": ["The values with spin–orbit coupling rest on a further run, with no atom moved and the spins started along c. All the others leave it out. The states vary steeply with energy near the Fermi level, so their average can be far from the density at that level itself.", "The states at the Fermi level are averaged over about 0.1 eV. Its bands overlap so little that this average may be what gives it most of them, so they and the Sommerfeld coefficient are only rough.", "Through its 6 O, Li shares corners with 6 Ir and 6 Te. Through its 6 O, Ir shares edges with 3 Te, and corners with 6 Li. Through its 6 O, Te shares edges with 3 Ir, and corners with 6 Li.", "The Ir ions lie on a symmetry axis and, by a rough count from the net moment, may have their d level partly filled, and no run started from a Jahn–Teller distortion that alternates from ion to ion. So r²SCAN could have missed a gap that needs such a distortion, or an order of the orbitals or charges.", "It has no gap, as the valence and conduction bands overlap, by at least 0.13 eV.", "With spin–orbit coupling any gap is at most 0.02 eV.", "By the formula's charges, its Ir has four 5d electrons, and in an octahedron spin–orbit coupling usually leaves such an ion with no moment (J = 0). So the real crystal may well have no moments on Ir, and no order of them. In our tests K₂OsBr₆ and Ba₂YIrO₆ kept their moments even with the coupling, though both are really non-magnetic (Warzanowski et al., doi:10.1103/PhysRevB.108.125120, 2023; and Hammerath et al., arXiv:1707.06027, 2017).", "With spin–orbit coupling, Ir's spin density can point many ways within each atom, and r²SCAN has no unique form for that. The run with it takes the locally collinear form, which follows the spin's direction at each point. The gap and Ir's spin can depend strongly on that choice, and on the code. The projected form, which is the DFT code's default and takes only the spin along one axis, tends to give narrower gaps, and the multicollinear form wider ones. None is known to be the most accurate. We haven't tested this form's energies or densities of states against another code."]}, "run_times": {"relaxation_and_ground_state": ["The learned potential PET-MAD, first guess at the structure, which DFT may not use (18 atoms): 10 s on 4 vCPUs (AMD EPYC).", "r²SCAN single point, 4 runs (18 atoms): from 14 s (144 k-points, light settings) to 35 s (144 k-points, spin-polarised, light settings) on 4 vCPUs (Intel Xeon), summing to 92 s.", "r²SCAN single point, 7 runs (spin-polarised): from 8 s (36 atoms, 72 k-points, light settings) to 34 s (18 atoms, 600 k-points) on 16 vCPUs, summing to 2.4 min.", "r²SCAN relaxation, 4 runs (spin-polarised): from 24 s (18 atoms, 245 k-points, 7 steps) to 70 s (36 atoms, 90 k-points, 7 steps) on 16 vCPUs, summing to 3.2 min.", "r²SCAN single point with band energies, 4 runs (18 atoms, 600 k-points, spin-polarised): from 15 s (bands at 24 k-points) to 85 s (bands at 21 k-points) on 16 vCPUs, summing to 3.2 min.", "r²SCAN single point with band energies (18 atoms, 144 k-points, bands at 12 k-points, with the density of states on a finer mesh, spin-polarised): 4.8 min on 4 vCPUs (Intel Xeon).", "r²SCAN+SOC single point with band energies (18 atoms, 144 k-points, bands at 12 k-points, with a search for the band edges over many further k-points, with the density of states on a finer mesh): 63 min on 4 vCPUs (Intel Xeon).", "Together these used 7.0 vCPU-hours."]}}